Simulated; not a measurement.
{"formula": "HfNbB4", "space_group": "P6/mmm", "property": "plasma frequency and Fermi velocity", "method": {"name": "r²SCAN", "program": "The DFT code and BoltzTraP2 26.3.1", "known_error": "In our tests on 28 metals, its plasma frequencies missed the measured ones by 13% in the median and were mostly too high, most of all in the magnets Fe and FeSn, at 1.7 and 2.6 times the measured."}, "notes": ["BoltzTraP2 interpolated the bands from 288 irreducible k-points. The sums over the Fermi surface are at 300 K, without spin–orbit coupling. The plasma frequency is Drude's, unscreened. All electrons are taken to have one mean free path λ, which isn't calculated. Correlations that make electrons heavier are left out."], "structure": {"cell": {"a": 3.12, "c": 6.788}, "sites": [["Hf", "1a", 0, 0, 0], ["Nb", "1b", 0, 0, 0.5], ["B", "4h", "1/3", "2/3", 0.2543]], "relaxed_in": "r²SCAN", "starting_structure": "a calculated one from the Alexandria database"}, "values": {"plasma_frequency_eV": 6.94, "rms_fermi_velocity_1e5_m_per_s": 8.86, "resistivity_times_mean_free_path_1e-16_ohm_m2": 9.3, "lowest_plasma_frequency_eV": 6.62, "highest_plasma_frequency_eV": 7.1, "resistivity_times_mean_free_path_along_best_axis_1e-16_ohm_m2": 8.81, "resistivity_times_mean_free_path_along_worst_axis_1e-16_ohm_m2": 10.5}, "ground_state": {"method": "r²SCAN", "program": "dft", "energy_above_hull_meV_per_atom": 0, "magnetic_order": "none"}, "notes_on_the_results": {"notes": ["The plasma frequency is 7.10 eV in the ab plane and 6.62 along c, with a root mean square of 6.94. On their own k-mesh, these sums have 0.22 states per eV and atom at the Fermi level.", "The resistivity times λ is 8.81 × 10⁻¹⁶ Ω m² in the ab plane and 10.5 along c, with a harmonic mean of 9.30."]}, "run_times": {"this_property": ["r²SCAN single point with band energies, 3 runs (6 atoms, 1,014 k-points): from 10 s (bands at 108 k-points) to 13 s (bands at 320 k-points) on 4 vCPUs (AMD EPYC), summing to 35 s.", "BoltzTraP2, band interpolation and Boltzmann transport, 2 runs (6 atoms, 3 bands): 7 s (108 irreducible k-points) and 8 s (288 irreducible k-points) on 4 vCPUs (Intel Xeon).", "Together these used 3.3 vCPU-minutes."]}}